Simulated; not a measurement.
{"formula": "Ba2Au6ZnAl", "space_group": "R-3m", "property": "electric field gradients and quadrupole couplings", "method": {"name": "r²SCAN", "program": "dft", "known_error": "These runs use's own PAW data, which differ from the ground state's."}, "notes": ["The gradients are for atoms at rest. Vzz is the tensor's principal value of largest size. A coupling is the size of eQVzz/h, for the isotope's tabulated quadrupole moment Q (Stone, IAEA, INDC(NDS)-0833, 2021).", "Spin–orbit coupling is left out, which can move the gradients at and beside Au. In our tests it moved some heavy elements' by next to nothing, and Bi's in Bi₂Se₃ by over half."], "caution": "Some of these results are doubtful; see the notes after them.", "structure": {"cell": {"a": 6.86, "c": 17.914}, "sites": [["Ba", "6c", 0, 0, 0.2821], ["Au", "18h", 0.1399, 0.8601, 0.1105], ["Zn", "3a", 0, 0, 0], ["Al", "3b", 0, 0, 0.5]], "relaxed_in": "r²SCAN", "starting_structure": "a calculated one from the Alexandria database"}, "values": {"sites": {"Ba": {"Vzz_1e21_V_per_m2": -3.18, "asymmetry": 0.0, "isotope": "137Ba", "quadrupole_coupling_size_MHz": 18.1, "highest_NQR_line_MHz": 9.07}, "Au": {"Vzz_1e21_V_per_m2": -21.4, "asymmetry": 0.33, "Vzz_axis": "towards a neighbouring Al", "isotope": "197Au", "quadrupole_coupling_size_MHz": 283, "highest_NQR_line_MHz": 144}, "Zn": {"Vzz_1e21_V_per_m2": -6.36, "asymmetry": 0.0, "isotope": "67Zn", "quadrupole_coupling_size_MHz": 18.8, "highest_NQR_line_MHz": 5.63}, "Al": {"Vzz_1e21_V_per_m2": 2.37, "asymmetry": 0.0, "isotope": "27Al", "quadrupole_coupling_size_MHz": 8.41, "highest_NQR_line_MHz": 2.52}}}, "ground_state": {"method": "r²SCAN", "program": "dft", "energy_above_hull_meV_per_atom": 53, "magnetic_order": "none"}, "notes_on_the_results": {"notes": ["By Löwdin's projections in the DFT code, Au's d orbitals hold 9.73 electrons, and dxy + dx²−y² − (dxz + dyz)/2 − dz² is +0.06, with z along the axis of Vzz. These counts move charge from anions to cations, so they compare only between sites with like neighbours, and to about 0.03 electron. A positive imbalance makes Vzz more positive, but uneven p orbitals, which aren't counted, often outweigh it.", "The gradient at Au is less sure than the known error says. Those of linear gold(I) were 11 to 38% too small, and those of square-planar gold(III) up to 1.9 mm/s off, most of all where the measured one is near zero.", "At Ba, Zn and Al, a coarser mesh of k-points may change the gradient by up to a quarter, or by 0.04 × 10²¹ V/m² where it is small."]}, "run_times": {"this_property": ["r²SCAN single point with electric field gradients (10 atoms, 12×12×12 k-mesh): 1.9 min on 4 vCPUs (Intel Xeon).", "r²SCAN single point with electric field gradients on a coarser k-mesh as a check (10 atoms, 800 k-points): 38 s on 4 vCPUs (Intel Xeon).", "r²SCAN single point (10 atoms, 7×7×7 k-mesh): 28 s on 4 vCPUs (AMD EPYC).", "Together these used 12 vCPU-minutes."]}}